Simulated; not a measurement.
{"formula": "K2NHS2O7", "space_group": "P2_1/c", "property": "refractive index and optical absorption", "method": {"name": "r²SCAN by independent particles, moved to HSE06's gap, without excitons, local fields, phonons or spin–orbit coupling", "program": "dft", "known_error": "In our tests on 54 crystals with direct gaps over 1.2 eV, it missed the refractive index measured below the gap by 3% on average, while Abbe numbers were about a quarter too high, and absorption near the edge was often only half the measured."}, "notes": ["The onsets share the error of HSE06's gap. In our tests on 19 crystals other than halides to which it gave over 6 eV, HSE06 missed the measured gap, mostly an edge of absorption, by 0.65 eV on average, and was usually too narrow.", "The remaining notes are on the crystal's structure and ground state.", "The gap in r²SCAN is typically 20 to 30% too narrow, by our tests."], "values": {"refractive_index_at_long_wavelengths": 1.53, "electronic_permittivity": 2.34, "refractive_index_at_589_nm": 1.54, "refractive_index_at_589_nm_by_polarisation": {"along a": 1.52, "perpendicular to the ab plane": 1.53, "along b": 1.57}, "birefringence_at_long_wavelengths": 0.047, "birefringence_at_589_nm": 0.049, "abbe_number": 76, "onset_of_direct_absorption_at_1_per_μm_eV": 7.62, "onset_above_band_gap_eV": 0.28, "onset_of_direct_absorption_at_10_per_μm_eV": 8.81, "direct_absorption_at_589_nm_per_μm": 0, "efficiency_of_an_ideal_solar_cell_0.5_μm_thick_by_direct_absorption_percent": 0.0}, "structure": {"cell": {"a": 7.505, "b": 10.064, "c": 10.949, "beta": 109.78}, "sites": [["K", "4e", 0.0425, 0.2487, 0.0138], ["K", "4e", 0.3454, 0.5993, 0.8165], ["N", "4e", 0.3105, 0.0048, 0.8489], ["H", "4e", 0.3559, 0.5582, 0.4271], ["S", "4e", 0.0822, 0.5447, 0.2682], ["S", "4e", 0.4384, 0.242, 0.8717], ["O", "4e", 0.0277, 0.0161, 0.1477], ["O", "4e", 0.0186, 0.0291, 0.6475], ["O", "4e", 0.1124, 0.6859, 0.2536], ["O", "4e", 0.3007, 0.1324, 0.907], ["O", "4e", 0.3694, 0.6915, 0.5685], ["O", "4e", 0.3797, 0.2487, 0.2319], ["O", "4e", 0.3942, 0.1436, 0.437]], "relaxed_in": "r²SCAN", "starting_structure": "a measured one from the Crystallography Open Database"}, "ground_state": {"method": "r²SCAN", "program": "dft", "energy_above_hull_meV_per_atom": 170, "magnetic_order": "none"}, "notes_on_the_results": {"notes": ["Every transition is moved up by 1.15 eV, which makes the least direct gap 7.35 eV, as in HSE06. That is also its band gap.", "The transition across r²SCAN's least direct gap, at Γ, is forbidden or nearly so: its Kane energy 2|p|²/m is under 0.01 eV. The first transition at that point whose mean Kane energy is 1 eV or more lies 1.57 eV higher.", "Some polarisation reaches 1 per μm at 7.58 eV, and at 7.90 eV all of them do, a spread of 0.32 eV. The first polarisation lies at 4° from c and the last at 7° from a, 74° apart.", "Up to 14 eV, the mean ε₂, smoothed by 0.1 eV, has peaks of 1.3 at 9.1 eV and 3.2 at 11.2 eV."]}, "run_times": {"this_property": ["HSE06 single point with band energies (52 atoms, 6 k-points, bands at 6 k-points): 48 s on 16 vCPUs (AMD EPYC).", "r²SCAN single point with independent-particle optics (52 atoms, 24 k-points, 330 bands, k·p interpolation between the k-points): 57 s on 16 vCPUs (AMD EPYC).", "r²SCAN single point with independent-particle optics (52 atoms, 24 k-points, 1 k-point for the optics, 110 empty bands): 22 s on 16 vCPUs (AMD EPYC).", "Together these used 34 vCPU-minutes."]}}